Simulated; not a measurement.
{"formula": "YCuF5", "space_group": "C2/c", "property": "refractive index and optical absorption", "method": {"name": "r²SCAN by independent particles, moved to HSE06's gap, without excitons, local fields, phonons or spin–orbit coupling", "program": "dft", "known_error": "We have no test on magnets, and in our tests on 54 other crystals with direct gaps over 1.2 eV, it missed the refractive index measured below the gap by 3% on average."}, "notes": ["The onsets share the error of HSE06's gap. In our tests on 44 magnetic insulators of 3d metals, HSE06 missed the measured gap, mostly an edge of absorption, by 0.7 eV on average, and was usually too wide.", "Coordinates of k are in the reciprocal axes of the conventional cell.", "The remaining notes are on the crystal's structure and ground state.", "r²SCAN can choose the wrong magnetic order, or give one to a crystal that really has none."], "caution": "Some of these results are doubtful; see the notes after them.", "structure": {"cell": {"a": 8.7, "b": 7.006, "c": 7.213, "beta": 113.21}, "sites": [["Y", "4e", 0, 0.4404, 0.25], ["Cu", "4a", 0, 0, 0], ["F", "4e", 0, 0.1115, 0.25], ["F", "8f", 0.0156, 0.3244, 0.9635], ["F", "8f", 0.2305, 0.0389, 0.6238]], "relaxed_in": "r²SCAN", "starting_structure": "a calculated one from the Alexandria database"}, "values": {"refractive_index_at_long_wavelengths": 1.45, "electronic_permittivity": 2.11, "refractive_index_at_589_nm": 1.46, "refractive_index_at_589_nm_by_polarisation": {"along b": 1.43, "at 3° from a": 1.47, "nearly perpendicular to the ab plane": 1.48}, "birefringence_at_long_wavelengths": 0.042, "birefringence_at_589_nm": 0.046, "abbe_number": 79, "onset_of_direct_absorption_at_1_per_μm_eV": 5.08, "onset_above_band_gap_eV": 0.03, "onset_of_direct_absorption_at_10_per_μm_eV": 5.84, "direct_absorption_at_589_nm_per_μm": 0, "efficiency_of_an_ideal_solar_cell_0.5_μm_thick_by_direct_absorption_percent": 0.0}, "ground_state": {"method": "r²SCAN", "program": "dft", "energy_above_hull_meV_per_atom": 61, "magnetic_order": "antiferromagnetic"}, "notes_on_the_results": {"notes": ["Every transition is moved up by 3.40 eV, which makes the least direct gap 5.06 eV, as in HSE06. That is also its band gap, to within 0.02 eV.", "The transition across r²SCAN's least direct gap, at the zone-boundary point k = (0.5, 0.5, 0), is forbidden or nearly so: its Kane energy 2|p|²/m is under 0.01 eV. No transition at that point up to 3.0 eV higher has a mean Kane energy of 1 eV.", "Some polarisation reaches 1 per μm at 5.07 eV, but from 5.25 to 5.77 eV none does, and only at 5.85 eV do they all. The first polarisation lies along c and the last along b, 90° apart. In between, the strongest absorption falls back to 0.00 per μm, at 5.40 eV.", "Up to 12 eV, the mean ε₂, smoothed, has peaks of 0.68 at 6.3 eV and 1.1 at 9.3 eV.", "The shift exceeds the gap that it corrects, so the strength of the absorption near the edge is uncertain. Where that absorption is strong, the index is uncertain too, even at long wavelengths. In a magnet one shift for all transitions is crude, and those within an ion's own shell, which colour many such crystals, are missing.", "A weaker band lies below the main absorption, and the onset at 1 per μm may be either's.", "The remaining notes are on the crystal's structure and ground state.", "Without a U, the gap in r²SCAN of a compound with moments on an open d shell can be several times too narrow."]}, "run_times": {"this_property": ["HSE06 single point with band energies (14 atoms, 45 k-points, bands at 8 k-points, spin-polarised): 52 s on 16 vCPUs (AMD EPYC).", "r²SCAN single point with independent-particle optics, 2 runs (14 atoms, 243 k-points, spin-polarised): 57 s (1 k-point for the optics, 31 empty bands) and 10 min (54 empty bands) on 16 vCPUs (AMD EPYC).", "Together these used 3.2 vCPU-hours."]}}